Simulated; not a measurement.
{"material": "amorphous Nb₃₅Ta₂₄Ti₁₆Te₂₅ oxide", "nominal_atomic_percent": {"Nb": 10.62, "O": 69.65, "Ta": 7.28, "Te": 7.59, "Ti": 4.86}, "how_its_cells_were_made": "The learned potential PET-MAD-S 1.6 cooled 6 melts of about 100 atoms (starting temperature 3300 to 4500 K) at 72 to 99 K/ps, with its pressure corrected to DFT's, to 45% of their starting temperature, and then to 300 K in a few ps. VASP, in r²SCAN+rVV10 without spin, then relaxed each glass's atoms and volume at 0 K. Springs kept the hot anions from pairing. So fast a quench leaves more disorder than a real glass has, and the composition may really crystallise or unmix.", "cells": 6, "density": {"method": "The volume that VASP's r²SCAN+rVV10 gave after the learned potential's quench.", "known_error": "It was 4% from the measured density (root mean square) in 45 oxide glasses and dense films.", "g_per_cm3": 5.39}, "thermal_conductivity": {"method": "Calculated by the harmonic theory of Allen and Feldman, in r²SCAN+rVV10 without spin, by our plane-wave PAW DFT code. That relaxed each cell's atoms again at its volume, to 0.003 eV/Å, and found its force constants by perturbation theory, at 500 eV and Γ. They were interpolated to 4×4×4 wavevectors, with the long-ranged forces of the Born charges. A mode's diffusivity sums its couplings to the others by the heat flux, and we gave that sum's delta function a Gaussian's standard deviation of 1 to 1.1 meV, which is four spacings of the lower half of the modes. The modes have Bose–Einstein statistics, and the structure is frozen at every temperature. Anharmonicity, the long free paths of sound waves, any electrons' heat and a film's interfaces are left out.", "known_error": "It usually reads low, and it failed its check on films. For about 55 bulk oxide glasses at room temperature, it gave a median 0.8 of the measured value, and 0.65 to 1.1 for eight in ten. About a quarter of those were measured as diffusivities, which we multiplied by our own heat capacities. For 19 oxide and nitride films the median was 0.8 too, but that range was 0.5 to 1.6, and it predicted the changes between one laboratory's films no better than assuming none. In–Zn and In–Ga–Zn oxides read 0.45 to 0.75, and no oxide of Hf or Zr could be checked. Other temperatures are nearly unchecked, and the cold values can be much lower still, as Si₃N₄'s was at 100 K.", "numerical_tests": "In tests on three to fourteen oxide cells each, other k-points, a higher cutoff or HSE06 moved the value at 300 K by under 2%. Twice the atoms moved Al₂O₃'s by 2%, and SiO₂'s by −1 ± 8%. VASP's force constants, with our own sum, agreed within 3% in two cells.", "cautions": ["Some of these results are doubtful; see the notes after them."], "at_300_k_w_per_m_k": 0.662, "its_standard_error_over_the_cells": 0.02, "by_cell_at_300_k_w_per_m_k": {"1": 0.599, "2": 0.657, "3": 0.67, "4": 0.632, "5": 0.738, "6": 0.679}, "thermal_diffusivity_at_300_k_mm2_per_s": 0.305, "by_temperature_w_per_m_k": {"100 K": 0.338, "150 K": 0.461, "200 K": 0.55, "250 K": 0.615, "300 K": 0.662, "400 K": 0.725, "500 K": 0.761, "600 K": 0.784}, "notes_on_the_results": {"cautions": ["In cells 1 and 3, some interpolated modes away from Γ are imaginary, and are left out."]}}, "minimum_thermal_conductivity": {"method": "Cahill and Pohl's formula, for comparison, with the speeds of sound from Voigt's averages of VASP's r²SCAN+rVV10 elastic constants. For those a learned potential proposed how the ions follow a strain.", "known_error": "For about 75 oxides and nitrides, the value at 300 K was a median 1.0 times the measured one, and 0.7 to 1.6 for eight in ten. Such cells' Young's moduli average about a fifth under the measured ones, so the speeds are probably a tenth low.", "longitudinal_and_transverse_speeds_km_per_s": [4.11, 2.36], "at_300_k_w_per_m_k": 0.78, "at_high_temperature_w_per_m_k": 0.84}, "thermodynamics": {"method": "Our harmonic sums over the same r²SCAN+rVV10 modes of our DFT code, at constant volume.", "known_error": "They weren't checked against measurements. They leave out anharmonicity, expansion, the glass transition and the configurational entropy.", "heat_capacity_j_per_g_k": {"100 K": 0.173, "150 K": 0.255, "200 K": 0.319, "250 K": 0.367, "300 K": 0.402, "400 K": 0.449, "500 K": 0.477, "600 K": 0.494}, "vibrational_entropy_at_300_k_j_per_k_and_mole_of_atoms": 20.4, "zero_point_energy_mev_per_atom": 70.0}, "vibrations": {"method": "Our sums over the same harmonic r²SCAN+rVV10 modes and Allen–Feldman diffusivities of our DFT code, with the cells pooled. A participation ratio is 1 where all atoms share a mode's energy equally.", "known_error": "They weren't checked against measurements. In four cells of various glasses, VASP's wavenumbers agreed within about 5 cm⁻¹ (root mean square). So small a cell describes the lowest band poorly, and overstates a localised mode's participation ratio.", "columns": ["per cent of the modes", "their mean diffusivity in mm²/s", "per cent of the conductivity at 300 K", "their mean participation ratio at Γ", "per cent of the infrared intensity at Γ, by the Born charges of every cell"], "by_wavenumber_per_cm": {"0 to 50": [2.8, 0.635, 7.8, 0.22, 0.2], "50 to 100": [8.0, 0.413, 14.4, 0.25, 1.1], "100 to 150": [8.3, 0.344, 12.2, 0.37, 2.2], "150 to 200": [9.1, 0.319, 12.0, 0.41, 4.1], "200 to 250": [8.9, 0.3, 10.7, 0.43, 5.6], "250 to 300": [8.4, 0.305, 9.7, 0.41, 7.7], "300 to 350": [7.4, 0.281, 7.5, 0.4, 6.8], "350 to 400": [6.8, 0.241, 5.5, 0.35, 6.8], "400 to 450": [6.3, 0.219, 4.3, 0.3, 7.0], "450 to 500": [5.9, 0.199, 3.4, 0.26, 6.6], "500 to 550": [4.0, 0.183, 2.0, 0.2, 7.2], "550 to 600": [3.9, 0.218, 2.0, 0.19, 12.0], "600 to 650": [4.5, 0.235, 2.3, 0.22, 12.8], "650 to 700": [4.2, 0.212, 1.7, 0.22, 7.8], "700 to 750": [1.9, 0.24, 0.8, 0.2, 3.7], "750 to 800": [2.0, 0.384, 1.2, 0.23, 2.8], "800 to 850": [2.4, 0.337, 1.1, 0.23, 2.3], "850 to 900": [2.4, 0.299, 0.9, 0.19, 1.8], "900 to 950": [1.7, 0.177, 0.3, 0.13, 0.9], "950 to 1000": [1.0, 0.049, 0.0, 0.07, 0.5]}}, "dielectric_response": {"method": "Perturbation theory in r²SCAN+rVV10 by our DFT code, on a shifted 2×2×2 mesh, with the ions' part from the harmonic modes at Γ. One soft mode can dominate that part in a cell, so these are medians over every cell.", "known_error": "These weren't themselves checked against measurements. In 356 oxide cells both constants were a median 2% above those of a method in VASP, whose static constant erred by about 25% against measured oxides. That one was 1.6 to 1.8 times too high for five of nine films with much La or Zr, and only 0.4 to 0.6 of the four highest measured constants, those of Nb₂O₅, SrTa₂O₆, LaLuO₃ and a bismuth borate.", "electronic_dielectric_constant": 4.61, "static_dielectric_constant": 24.9, "mean_born_charges_e": {"Nb": 6.26, "O": -2.46, "Ta": 6.49, "Te": 4.29, "Ti": 5.03}}, "run_times": ["r²SCAN+rVV10 relaxation, perturbation theory with a field and Allen–Feldman sums in our DFT code, 6 runs (99 to 102 atoms): 571 to 815 s each on 16 vCPUs (AMD EPYC)."]}